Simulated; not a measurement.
{"material": "CuTe on 3C-SiC(110)", "family": "contacts to silicon carbide", "design": {"semiconductor": "3C-SiC", "face": "(110)", "contact": "CuTe"}, "name": "CuTe on 3C-SiC(110)", "semiconductor": "3C-SiC", "semiconductor_face": "(110)", "contact": "CuTe", "contact_structure": "relaxed from COD 1526237", "contact_space_group": "Pmmn", "spin": "none, so any magnetic order is left out", "terminating_element": null, "segregated_element": null, "method": "Periodic cells of alternating semiconductor and contact, each with two interfaces and its own orientation of the contact, which takes the strain. The learned potential PET-MAD chose each cell's endings and arrangement. Our DFT code then relaxed all but the semiconductor's middle in r²SCAN (PAW, 480 eV). A barrier joins r²SCAN's Fermi level to the bulk's HSE06 band edges through the electrostatic potential in that middle, with spin–orbit coupling in the valence edge. It and the interface energy are means of the cell's two interfaces. The interface energy is against the bulk semiconductor and the strained contact, whose strain energy is the learned potential's, at the chemical potentials given, which are in the middle of any range that is left free, and against the pure element for any added atoms. That with no reservoir has each cell at the potentials that favour it least, of those that the two crystals allow. A relaxation has settled once its forces are under 0.12 eV/Å and the next step promises under 0.03 eV, or once they are under 0.35 eV/Å and two steps have gained under 0.03 eV.", "check_against_measurements": {"summary": "This method failed its comparison with measurements on such contacts. Against 8 published barriers of cleanly laid or reacted contacts on bare 6H-SiC, it was 0.39 eV off (root mean square), and 0.18 eV too high on average. Seven more, on oxygen-covered 3C-SiC, were 0.71 eV too low. Over all 15, the difference between two contacts was 0.51 eV off, which is worse than the 0.41 eV of predicting none, and had the right sign in only 12 of 23 pairs that differ by 0.2 eV or more. Most compounds, and interface energies, are unchecked. The calculated gaps are 0.11 to 0.14 eV under the measured ones in Hara's thesis (Kyoto University). So these values are this method's, and aren't known to be a real contact's.", "properties": {}}, "notes": ["every interface is clean and at 0 K; the search lets the outer 3 to 4 Å of each crystal mix, which for a reactive metal can take up most or all of the contact, as that may be only 11 Å thick", "the search is short and can miss the lowest arrangement, and the barriers have no image lowering or band bending", "the k-mesh is shifted to leave out the zone's centre, so states at a band's very edge aren't sampled; a negative barrier means that the Fermi level lies in the band, and its size is rough", "VASP supplied the band edges' small steps from the k-mesh to the true extrema, and the spin–orbit shift"], "caution": "Some of these results are doubtful; see the notes after them.", "electron_barrier_eV": 0.33, "hole_barrier_eV": 1.89, "hse06_band_gap_eV": 2.22, "interface_energy_J_per_m2": 2.23, "interface_energy_with_no_reservoir_J_per_m2": 2.3, "values_are": "means over the cells", "cells_without_a_result": 0, "barrier_standard_error_eV": 0.19, "barrier_standard_error_is": "from the 0.27 eV by which such a contact's cells usually scatter", "chemical_potentials_against_the_elements_eV": {"Si": -0.36, "C": -0.36, "Cu": -0.08, "Te": -0.08}, "cells": [{"contact_face": "(011)", "contact_strains_percent": [3.9, -4.9], "area_angstrom2": 53.6, "formula": "C49Cu15Si50Te17", "electron_barrier_eV": 0.35, "hole_barrier_eV": 1.87, "interface_energy_J_per_m2": 2.16, "rough_electron_barriers_at_the_semiconductors_upper_and_lower_faces_from_the_field_in_its_middle_eV": [0.49, 0.21], "k_mesh": [4, 4, 1], "largest_force_eV_per_angstrom": 0.098, "relaxation_settled": true, "thickest_mixed_layer_angstrom": 0.1, "contact_atoms": 32, "contact_atoms_over_3.6_angstrom_from_the_semiconductors": 19, "structure_from_the_learned_potential": {"lattice_angstrom": [[6.157, 0.0, 0.0], [0.0, 8.707, 0.0], [-0.016, -5.11, 35.187]], "species": ["Cu", "Cu", "Cu", "Cu", "Te", "Te", "Te", "Te", "Si", "C", "C", "Si", "Te", "C", "C", "Si", "Si", "C", "Si", "Si", "C", "Si", "C", "Si", "C", "Si", "C", "Si", "C", "Si", "C", "Si", "C", "Si", "C", "Si", "C", "Si", "C", "Si", "C", "Si", "C", "Si", "C", "Si", "C", "Si", "C", "Si", "C", "Si", "C", "Si", "C", "Si", "C", "Si", "C", "Si", "C", "Si", "C", "Si", "C", "Si", "C", "Si", "C", "Si", "C", "Si", "C", "Si", "C", "Si", "C", "Si", "C", "Si", "C", "Si", "C", "Si", "C", "Si", "Si", "Si", "C", "C", "C", "Si", "C", "C", "Si", "C", "Si", "Si", "C", "C", "Si", "C", "Si", "Si", "C", "C", "Si", "Si", "Cu", "Cu", "Cu", "Te", "Te", "Cu", "Cu", "Cu", "Cu", "Te", "Te", "Te", "Te", "Te", "Te", "Cu", "Cu", "Cu", "Cu", "Te", "Te", "Te", "Te"], "cartesian_positions_angstrom": [[4.648, 1.198, -13.592], [1.513, 1.242, -13.504], [6.017, 2.514, -11.959], [3.213, 2.501, -11.973], [1.541, 0.82, -10.654], [4.618, 0.651, -10.587], [6.141, 4.463, -10.325], [3.092, 4.459, -10.333], [4.617, 2.167, -8.506], [6.141, 3.26, -8.48], [3.093, 3.262, -8.483], [1.539, 2.234, -8.462], [1.541, 7.037, -8.422], [4.618, 0.97, -7.043], [1.539, 1.146, -6.93], [6.097, 4.438, -6.96], [3.136, 4.44, -6.963], [1.537, 5.445, -6.896], [0.073, 8.679, -6.888], [3.007, 8.68, -6.887], [4.618, 5.454, -6.923], [4.618, 6.496, -5.448], [3.081, 3.267, -5.424], [4.617, 2.175, -5.4], [3.073, 7.612, -5.38], [1.541, 6.522, -5.357], [6.154, 3.264, -5.423], [1.54, 2.214, -5.373], [6.164, 7.61, -5.38], [0.0, 0.0, -3.848], [4.618, 5.442, -3.848], [0.0, 4.354, -3.848], [4.618, 1.088, -3.848], [3.079, 0.0, -3.848], [1.539, 5.442, -3.848], [3.079, 4.354, -3.848], [1.539, 1.088, -3.848], [1.539, 2.177, -2.309], [0.0, 7.619, -2.309], [1.539, 6.531, -2.309], [0.0, 3.265, -2.309], [4.618, 2.177, -2.309], [3.079, 7.619, -2.309], [4.618, 6.531, -2.309], [3.079, 3.265, -2.309], [3.079, 4.354, -0.77], [1.539, 1.088, -0.77], [3.079, 0.0, -0.77], [1.539, 5.442, -0.77], [6.157, 4.354, -0.77], [4.618, 1.088, -0.77], [6.157, 0.0, -0.77], [4.618, 5.442, -0.77], [4.618, 6.531, 0.77], [3.079, 3.265, 0.77], [4.618, 2.177, 0.77], [3.079, 7.619, 0.77], [1.539, 6.531, 0.77], [0.0, 3.265, 0.77], [1.539, 2.177, 0.77], [0.0, 7.619, 0.77], [0.0, 0.0, 2.309], [4.618, 5.442, 2.309], [0.0, 4.354, 2.309], [4.618, 1.088, 2.309], [3.079, 0.0, 2.309], [1.539, 5.442, 2.309], [3.079, 4.354, 2.309], [1.539, 1.088, 2.309], [1.539, 2.177, 3.848], [0.0, 7.619, 3.848], [1.539, 6.531, 3.848], [0.0, 3.265, 3.848], [4.618, 2.177, 3.848], [3.079, 7.619, 3.848], [4.618, 6.531, 3.848], [3.079, 3.265, 3.848], [3.077, 4.353, 5.398], [1.54, 1.087, 5.391], [3.081, 0.002, 5.384], [1.54, 5.441, 5.386], [-0.005, 4.352, 5.383], [4.616, 1.091, 5.4], [-0.003, -0.001, 5.387], [4.611, 5.439, 5.396], [1.548, 6.543, 6.906], [4.609, 6.531, 6.931], [1.532, 2.169, 6.93], [6.148, 3.259, 6.919], [6.153, 7.614, 6.922], [3.086, 7.626, 6.924], [4.614, 2.169, 6.946], [3.074, 3.255, 6.95], [1.538, 1.053, 8.452], [0.001, 4.385, 8.413], [1.528, 5.446, 8.44], [6.14, 8.677, 8.489], [3.072, -0.014, 8.499], [4.614, 5.438, 8.505], [4.622, 1.093, 8.511], [3.072, 4.341, 8.51], [0.114, 3.305, 9.898], [1.455, 6.588, 9.922], [4.547, 6.602, 10.016], [6.093, 7.609, 10.027], [2.996, 7.579, 10.002], [1.496, 2.047, 10.023], [4.819, 2.126, 10.094], [3.138, 3.463, 10.79], [2.91, -0.09, 11.61], [6.175, 0.319, 11.394], [0.835, 4.501, 11.635], [4.165, 5.326, 12.253], [1.746, 1.932, 12.335], [4.339, 1.851, 12.312], [3.126, 1.904, 16.566], [6.096, 1.912, 16.493], [6.126, 0.863, 13.975], [3.038, 0.568, 14.136], [3.052, 4.433, 17.015], [6.129, 4.455, 17.006], [1.499, 0.146, 17.722], [4.608, 0.16, 17.821], [1.475, 2.631, 18.439], [4.654, 2.676, 18.481], [3.01, 4.304, 19.642], [6.197, 4.363, 19.624], [3.057, 6.762, 20.732], [6.143, 6.802, 20.747], [1.524, 2.386, 21.036], [4.592, 2.351, 21.035]]}, "structure_relaxed_in_r2scan": {"lattice_angstrom": [[6.157, 0.0, 0.0], [0.0, 8.707, 0.0], [-0.025, -5.048, 35.309]], "species": ["Cu", "Cu", "Cu", "Cu", "Te", "Te", "Te", "Te", "Si", "C", "C", "Si", "Te", "C", "C", "Si", "Si", "C", "Si", "Si", "C", "Si", "C", "Si", "C", "Si", "C", "Si", "C", "Si", "C", "Si", "C", "Si", "C", "Si", "C", "Si", "C", "Si", "C", "Si", "C", "Si", "C", "Si", "C", "Si", "C", "Si", "C", "Si", "C", "Si", "C", "Si", "C", "Si", "C", "Si", "C", "Si", "C", "Si", "C", "Si", "C", "Si", "C", "Si", "C", "Si", "C", "Si", "C", "Si", "C", "Si", "C", "Si", "C", "Si", "C", "Si", "C", "Si", "Si", "Si", "C", "C", "C", "Si", "C", "C", "Si", "C", "Si", "Si", "C", "C", "Si", "C", "Si", "Si", "C", "C", "Si", "Si", "Cu", "Cu", "Cu", "Te", "Te", "Cu", "Cu", "Cu", "Cu", "Te", "Te", "Te", "Te", "Te", "Te", "Cu", "Cu", "Cu", "Cu", "Te", "Te", "Te", "Te"], "cartesian_positions_angstrom": [[4.729, 1.004, -13.592], [1.429, 1.029, -13.424], [5.926, 2.377, -11.866], [3.268, 2.321, -11.977], [1.526, 0.837, -10.732], [4.598, 0.518, -10.454], [6.146, 4.389, -10.325], [3.082, 4.339, -10.388], [4.617, 2.136, -8.486], [6.142, 3.245, -8.471], [3.092, 3.243, -8.492], [1.538, 2.204, -8.464], [1.548, 7.012, -8.433], [4.619, 0.982, -7.004], [1.54, 1.139, -6.926], [6.097, 4.432, -6.955], [3.14, 4.433, -6.966], [1.541, 5.45, -6.904], [0.067, 8.674, -6.88], [3.013, 8.675, -6.88], [4.619, 5.464, -6.938], [4.618, 6.492, -5.442], [3.08, 3.268, -5.426], [4.618, 2.172, -5.392], [3.074, 7.608, -5.372], [1.54, 6.52, -5.354], [6.156, 3.268, -5.42], [1.54, 2.215, -5.376], [6.162, 7.608, -5.373], [0.0, 0.0, -3.848], [4.618, 5.442, -3.848], [0.0, 4.354, -3.848], [4.618, 1.088, -3.848], [3.079, 0.0, -3.848], [1.539, 5.442, -3.848], [3.079, 4.354, -3.848], [1.539, 1.088, -3.848], [1.539, 2.177, -2.309], [0.0, 7.619, -2.309], [1.539, 6.531, -2.309], [0.0, 3.265, -2.309], [4.618, 2.177, -2.309], [3.079, 7.619, -2.309], [4.618, 6.531, -2.309], [3.079, 3.265, -2.309], [3.079, 4.354, -0.77], [1.539, 1.088, -0.77], [3.079, 0.0, -0.77], [1.539, 5.442, -0.77], [6.157, 4.354, -0.77], [4.618, 1.088, -0.77], [6.157, 0.0, -0.77], [4.618, 5.442, -0.77], [4.618, 6.531, 0.77], [3.079, 3.265, 0.77], [4.618, 2.177, 0.77], [3.079, 7.619, 0.77], [1.539, 6.531, 0.77], [0.0, 3.265, 0.77], [1.539, 2.177, 0.77], [0.0, 7.619, 0.77], [0.0, 0.0, 2.309], [4.618, 5.442, 2.309], [0.0, 4.354, 2.309], [4.618, 1.088, 2.309], [3.079, 0.0, 2.309], [1.539, 5.442, 2.309], [3.079, 4.354, 2.309], [1.539, 1.088, 2.309], [1.539, 2.177, 3.848], [0.0, 7.619, 3.848], [1.539, 6.531, 3.848], [0.0, 3.265, 3.848], [4.618, 2.177, 3.848], [3.079, 7.619, 3.848], [4.618, 6.531, 3.848], [3.079, 3.265, 3.848], [3.08, 4.352, 5.401], [1.541, 1.094, 5.383], [3.083, 0.007, 5.389], [1.543, 5.442, 5.379], [-0.001, 4.356, 5.385], [4.619, 1.096, 5.39], [0.0, 0.004, 5.39], [4.617, 5.443, 5.393], [1.555, 6.546, 6.908], [4.616, 6.539, 6.937], [1.537, 2.181, 6.929], [6.152, 3.269, 6.915], [6.16, 7.62, 6.918], [3.091, 7.637, 6.92], [4.618, 2.18, 6.944], [3.078, 3.264, 6.95], [1.541, 1.071, 8.437], [0.006, 4.397, 8.42], [1.543, 5.449, 8.429], [6.148, 8.681, 8.484], [3.072, -0.007, 8.495], [4.62, 5.46, 8.499], [4.632, 1.097, 8.495], [3.091, 4.356, 8.507], [0.095, 3.33, 9.911], [1.465, 6.599, 9.905], [4.557, 6.613, 10.032], [6.105, 7.613, 10.022], [3.002, 7.588, 9.989], [1.452, 2.028, 10.036], [4.81, 2.14, 10.075], [3.116, 3.455, 10.755], [2.784, 0.147, 11.443], [6.252, 0.4, 11.356], [0.907, 4.501, 11.62], [4.152, 5.33, 12.246], [1.72, 2.065, 12.418], [4.36, 1.829, 12.313], [3.215, 1.639, 16.605], [5.944, 1.793, 16.687], [6.099, 1.189, 14.118], [3.002, 0.493, 14.067], [3.059, 4.152, 17.056], [6.132, 4.367, 17.263], [1.478, -0.164, 17.526], [4.584, -0.091, 17.97], [1.497, 2.298, 18.507], [4.597, 2.44, 18.728], [2.902, 4.122, 19.694], [6.284, 4.181, 19.778], [3.003, 6.505, 20.805], [6.134, 6.748, 21.007], [1.518, 2.211, 21.162], [4.554, 2.209, 21.329]]}}, {"contact_face": "(001)", "contact_strains_percent": [4.6, -1.4], "area_angstrom2": 53.6, "formula": "C60Cu13Si60Te17", "electron_barrier_eV": 0.3, "hole_barrier_eV": 1.92, "interface_energy_J_per_m2": 2.31, "rough_electron_barriers_at_the_semiconductors_upper_and_lower_faces_from_the_field_in_its_middle_eV": [0.58, 0.03], "k_mesh": [6, 4, 1], "largest_force_eV_per_angstrom": 0.117, "relaxation_settled": true, "thickest_mixed_layer_angstrom": 0.0, "contact_atoms": 30, "contact_atoms_over_3.6_angstrom_from_the_semiconductors": 21, "structure_from_the_learned_potential": {"lattice_angstrom": [[3.079, 4.354, 0.0], [-9.236, 4.354, 0.0], [-4.706, 1.309, 39.128]], "species": ["Te", "Te", "Te", "Cu", "Te", "Te", "C", "Si", "C", "Si", "C", "Si", "C", "Si", "C", "C", "Si", "Si", "Si", "C", "C", "Si", "C", "C", "C", "Si", "C", "Si", "Si", "Si", "Si", "C", "Si", "C", "Si", "C", "Si", "C", "Si", "C", "Si", "C", "Si", "C", "Si", "C", "Si", "C", "Si", "C", "Si", "C", "Si", "C", "Si", "C", "Si", "C", "Si", "C", "Si", "C", "Si", "C", "Si", "C", "Si", "C", "Si", "C", "Si", "C", "Si", "C", "Si", "C", "Si", "C", "Si", "C", "Si", "C", "Si", "C", "Si", "C", "Si", "C", "Si", "C", "Si", "C", "Si", "C", "Si", "Si", "Si", "C", "C", "C", "Si", "C", "Si", "C", "C", "C", "Si", "Si", "C", "Si", "Si", "C", "Si", "C", "Si", "C", "C", "Si", "Si", "C", "Si", "C", "Si", "C", "C", "Si", "Te", "Cu", "Te", "Cu", "Te", "Te", "Cu", "Cu", "Te", "Te", "Te", "Te", "Cu", "Cu", "Cu", "Cu", "Cu", "Cu", "Cu", "Cu", "Te", "Te", "Te", "Te"], "cartesian_positions_angstrom": [[-5.675, 4.178, -14.834], [-1.458, 3.644, -13.676], [-4.043, 2.47, -11.784], [-1.626, 2.052, -11.682], [0.703, 2.724, -11.991], [-4.702, 7.078, -11.557], [-1.517, 5.346, -10.094], [-3.142, 4.344, -10.081], [-4.672, 5.456, -10.027], [-6.292, 4.443, -9.982], [-1.508, 1.021, -10.017], [0.076, 4.318, -9.99], [-7.719, 5.542, -9.935], [-9.16, 4.436, -9.9], [-3.088, 3.255, -8.527], [-6.152, 3.251, -8.516], [-1.541, 6.496, -8.523], [-1.532, 2.158, -8.507], [-4.627, 6.53, -8.44], [-0.009, 3.256, -8.46], [-6.137, 7.629, -8.433], [1.548, 2.212, -8.43], [-1.547, 5.439, -6.958], [-4.612, 5.426, -6.934], [-1.543, 1.095, -6.938], [-3.077, 4.336, -6.948], [-7.683, 5.45, -6.907], [-6.155, 4.348, -6.931], [-0.003, 4.358, -6.928], [0.008, 0.02, -6.9], [-4.615, 6.527, -5.385], [-6.154, 3.26, -5.399], [-1.538, 6.525, -5.396], [-3.077, 3.262, -5.4], [-7.692, 6.539, -5.373], [-6.149, 7.619, -5.383], [-1.538, 2.177, -5.389], [-0.002, 3.27, -5.391], [-6.157, 4.354, -3.848], [-4.618, 5.442, -3.848], [-3.079, 4.354, -3.848], [-1.539, 5.442, -3.848], [-9.236, 4.354, -3.848], [-7.696, 5.442, -3.848], [0.0, 4.354, -3.848], [-1.539, 1.088, -3.848], [-4.618, 6.531, -2.309], [-6.157, 3.265, -2.309], [-4.618, 2.177, -2.309], [-3.079, 3.265, -2.309], [-7.696, 6.531, -2.309], [-6.157, 7.619, -2.309], [-1.539, 2.177, -2.309], [0.0, 3.265, -2.309], [-6.157, 4.354, -0.77], [-4.618, 5.442, -0.77], [-3.079, 4.354, -0.77], [-1.539, 5.442, -0.77], [-6.157, 8.708, -0.77], [-7.696, 5.442, -0.77], [0.0, 4.354, -0.77], [-1.539, 1.088, -0.77], [-4.618, 6.531, 0.77], [-6.157, 3.265, 0.77], [-4.618, 2.177, 0.77], [-3.079, 3.265, 0.77], [-7.696, 6.531, 0.77], [-6.157, 7.619, 0.77], [-1.539, 2.177, 0.77], [0.0, 3.265, 0.77], [-6.157, 4.354, 2.309], [-4.618, 5.442, 2.309], [-3.079, 4.354, 2.309], [-1.539, 5.442, 2.309], [-9.236, 4.354, 2.309], [-7.696, 5.442, 2.309], [0.0, 4.354, 2.309], [-1.539, 1.088, 2.309], [-4.618, 6.531, 3.848], [-6.157, 3.265, 3.848], [-4.618, 2.177, 3.848], [-3.079, 3.265, 3.848], [-7.696, 6.531, 3.848], [-6.157, 7.619, 3.848], [-1.539, 2.177, 3.848], [0.0, 3.265, 3.848], [-6.158, 4.35, 5.389], [-4.618, 5.438, 5.389], [-3.079, 4.349, 5.401], [-1.542, 5.446, 5.401], [-9.237, 4.357, 5.38], [-7.696, 5.439, 5.38], [-0.002, 4.358, 5.389], [-1.54, 1.093, 5.391], [1.54, 2.181, 6.909], [-4.619, 6.524, 6.923], [-1.539, 2.18, 6.938], [-6.156, 7.618, 6.911], [-0.001, 3.272, 6.928], [-6.16, 3.258, 6.934], [-4.621, 2.169, 6.958], [-3.081, 3.263, 6.955], [0.001, 0.015, 8.435], [-7.689, 5.442, 8.437], [-1.542, 1.097, 8.477], [-4.614, 5.422, 8.463], [-0.007, 4.365, 8.471], [-6.159, 4.346, 8.466], [-1.551, 5.445, 8.511], [-3.075, 4.334, 8.515], [1.535, 2.207, 9.958], [-6.141, 7.606, 9.952], [-4.627, 6.527, 9.967], [-0.007, 3.251, 9.985], [-1.533, 2.158, 10.068], [-6.163, 3.262, 10.046], [-3.097, 3.248, 10.101], [-1.536, 6.502, 10.111], [-9.176, 4.394, 11.43], [-7.739, 5.524, 11.461], [0.052, 4.352, 11.51], [-1.492, 1.0, 11.532], [-6.28, 4.437, 11.524], [-4.667, 5.452, 11.544], [-1.518, 5.364, 11.59], [-3.075, 4.402, 11.617], [-4.64, 7.078, 13.079], [-1.609, 1.658, 13.408], [0.777, 2.614, 13.394], [-1.18, 5.606, 13.525], [-3.198, 3.635, 14.02], [0.298, 4.804, 15.411], [-7.606, 2.864, 18.866], [-8.373, 6.37, 18.966], [-6.186, 4.986, 18.341], [-9.942, 4.142, 18.612], [-1.531, 2.902, 18.373], [-5.281, 1.566, 18.487], [-4.202, 5.179, 20.104], [-8.159, 4.504, 20.659], [0.69, 3.883, 20.669], [-3.402, 2.104, 20.184], [-6.371, 6.536, 20.541], [-0.956, 1.767, 20.72], [-1.91, 4.216, 20.586], [-5.78, 3.218, 20.622], [-7.656, 2.565, 22.322], [-8.258, 6.262, 22.508], [-3.359, 0.93, 22.596], [-3.84, 3.913, 22.306]]}, "structure_relaxed_in_r2scan": {"lattice_angstrom": [[3.079, 4.354, 0.0], [-9.236, 4.354, 0.0], [-4.551, 1.038, 38.832]], "species": ["Te", "Te", "Te", "Cu", "Te", "Te", "C", "Si", "C", "Si", "C", "Si", "C", "Si", "C", "C", "Si", "Si", "Si", "C", "C", "Si", "C", "C", "C", "Si", "C", "Si", "Si", "Si", "Si", "C", "Si", "C", "Si", "C", "Si", "C", "Si", "C", "Si", "C", "Si", "C", "Si", "C", "Si", "C", "Si", "C", "Si", "C", "Si", "C", "Si", "C", "Si", "C", "Si", "C", "Si", "C", "Si", "C", "Si", "C", "Si", "C", "Si", "C", "Si", "C", "Si", "C", "Si", "C", "Si", "C", "Si", "C", "Si", "C", "Si", "C", "Si", "C", "Si", "C", "Si", "C", "Si", "C", "Si", "C", "Si", "Si", "Si", "C", "C", "C", "Si", "C", "Si", "C", "C", "C", "Si", "Si", "C", "Si", "Si", "C", "Si", "C", "Si", "C", "C", "Si", "Si", "C", "Si", "C", "Si", "C", "C", "Si", "Te", "Cu", "Te", "Cu", "Te", "Te", "Cu", "Cu", "Te", "Te", "Te", "Te", "Cu", "Cu", "Cu", "Cu", "Cu", "Cu", "Cu", "Cu", "Te", "Te", "Te", "Te"], "cartesian_positions_angstrom": [[-6.434, 4.74, -13.961], [-1.46, 3.682, -13.655], [-4.087, 2.423, -11.768], [-1.653, 2.001, -11.693], [0.677, 2.73, -12.004], [-4.644, 7.076, -11.633], [-1.514, 5.357, -10.079], [-3.151, 4.351, -10.056], [-4.666, 5.458, -10.016], [-6.267, 4.449, -9.975], [-1.507, 1.0, -9.996], [0.063, 4.309, -9.984], [-7.711, 5.536, -9.944], [-9.146, 4.42, -9.919], [-3.082, 3.25, -8.516], [-6.154, 3.251, -8.504], [-1.544, 6.504, -8.51], [-1.527, 2.152, -8.5], [-4.629, 6.526, -8.454], [-0.013, 3.254, -8.447], [-6.139, 7.627, -8.435], [1.548, 2.212, -8.447], [-1.546, 5.44, -6.95], [-4.614, 5.429, -6.931], [-1.545, 1.089, -6.931], [-3.078, 4.339, -6.946], [-7.686, 5.452, -6.912], [-6.158, 4.35, -6.932], [-0.005, 4.354, -6.926], [0.008, 0.017, -6.91], [-4.618, 6.526, -5.387], [-6.159, 3.261, -5.395], [-1.543, 6.527, -5.396], [-3.08, 3.262, -5.399], [-7.693, 6.533, -5.38], [-6.154, 7.621, -5.384], [-1.54, 2.176, -5.39], [-0.001, 3.266, -5.388], [-6.157, 4.354, -3.848], [-4.618, 5.442, -3.848], [-3.079, 4.354, -3.848], [-1.539, 5.442, -3.848], [-9.236, 4.354, -3.848], [-7.696, 5.442, -3.848], [0.0, 4.354, -3.848], [-1.539, 1.088, -3.848], [-4.618, 6.531, -2.309], [-6.157, 3.265, -2.309], [-4.618, 2.177, -2.309], [-3.079, 3.265, -2.309], [-7.696, 6.531, -2.309], [-6.157, 7.619, -2.309], [-1.539, 2.177, -2.309], [0.0, 3.265, -2.309], [-6.157, 4.354, -0.77], [-4.618, 5.442, -0.77], [-3.079, 4.354, -0.77], [-1.539, 5.442, -0.77], [-6.157, 8.708, -0.77], [-7.696, 5.442, -0.77], [0.0, 4.354, -0.77], [-1.539, 1.088, -0.77], [-4.618, 6.531, 0.77], [-6.157, 3.265, 0.77], [-4.618, 2.177, 0.77], [-3.079, 3.265, 0.77], [-7.696, 6.531, 0.77], [-6.157, 7.619, 0.77], [-1.539, 2.177, 0.77], [0.0, 3.265, 0.77], [-6.157, 4.354, 2.309], [-4.618, 5.442, 2.309], [-3.079, 4.354, 2.309], [-1.539, 5.442, 2.309], [-9.236, 4.354, 2.309], [-7.696, 5.442, 2.309], [0.0, 4.354, 2.309], [-1.539, 1.088, 2.309], [-4.618, 6.531, 3.848], [-6.157, 3.265, 3.848], [-4.618, 2.177, 3.848], [-3.079, 3.265, 3.848], [-7.696, 6.531, 3.848], [-6.157, 7.619, 3.848], [-1.539, 2.177, 3.848], [0.0, 3.265, 3.848], [-6.158, 4.353, 5.391], [-4.619, 5.44, 5.386], [-3.078, 4.351, 5.403], [-1.54, 5.444, 5.395], [-9.236, 4.358, 5.382], [-7.696, 5.443, 5.379], [-0.001, 4.355, 5.391], [-1.54, 1.091, 5.385], [1.538, 2.181, 6.915], [-4.618, 6.528, 6.924], [-1.542, 2.176, 6.936], [-6.157, 7.621, 6.913], [-0.004, 3.268, 6.924], [-6.158, 3.262, 6.932], [-4.62, 2.173, 6.952], [-3.079, 3.264, 6.952], [-0.005, 0.02, 8.439], [-7.69, 5.444, 8.441], [-1.552, 1.095, 8.469], [-4.611, 5.428, 8.463], [-0.014, 4.36, 8.469], [-6.156, 4.351, 8.468], [-1.548, 5.453, 8.504], [-3.07, 4.343, 8.512], [1.528, 2.21, 9.962], [-6.149, 7.609, 9.947], [-4.632, 6.536, 9.966], [-0.016, 3.246, 9.975], [-1.536, 2.156, 10.06], [-6.154, 3.261, 10.036], [-3.088, 3.262, 10.09], [-1.518, 6.509, 10.104], [-9.189, 4.401, 11.418], [-7.741, 5.522, 11.474], [0.06, 4.342, 11.493], [-1.503, 0.994, 11.515], [-6.268, 4.441, 11.502], [-4.655, 5.467, 11.548], [-1.497, 5.368, 11.584], [-3.061, 4.413, 11.607], [-4.628, 7.062, 13.064], [-1.583, 1.69, 13.403], [0.848, 2.566, 13.36], [-1.125, 5.631, 13.537], [-3.102, 3.693, 14.029], [0.369, 4.82, 15.413], [-7.599, 2.94, 18.801], [-8.354, 6.416, 18.984], [-6.159, 5.082, 18.301], [-9.95, 4.18, 18.608], [-1.521, 2.81, 18.249], [-5.258, 1.51, 18.477], [-4.166, 5.309, 20.102], [-8.268, 4.465, 20.651], [0.757, 3.931, 20.736], [-3.385, 1.964, 20.187], [-6.415, 6.473, 20.625], [-0.983, 1.777, 20.693], [-1.894, 4.115, 20.449], [-5.763, 3.381, 20.498], [-7.514, 2.605, 22.243], [-8.328, 6.285, 22.403], [-3.451, 0.846, 22.697], [-3.774, 3.852, 22.18]]}}], "notes_on_the_results": {"notes": ["the search could add or remove atoms at the chemical potentials given, as if from a reservoir, and the interface energy includes what that gained; had the two crystals been their only source, with pure elements left over, the same cells would give 2.30 J/m², or less if those elements reacted in turn", "the learned potential has this contact's own cell up to 4% from r²SCAN's, so its choice of cells, and the strain energy that the interface energy rests on, are less sure"]}, "run_times": ["structure search with the learned potential PET-MAD, 2 runs (131 to 150 atoms): 701 to 808 s each on 16 vCPUs (AMD EPYC).", "r²SCAN relaxation in our DFT code, 2 runs (131 to 150 atoms): 451 to 834 s each on 16 vCPUs (Intel Xeon).", "r²SCAN single point in our DFT code (131 atoms): 501 s on 16 vCPUs (Intel Xeon).", "r²SCAN single point in our DFT code (150 atoms): 234 s on 16 vCPUs (Intel Xeon)."]}